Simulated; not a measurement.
{"formula": "FrNiCl3", "space_group": "P6_3/mmc", "property": "magnetic ground state among collinear orders", "method": {"name": "r²SCAN+U+rVV10 (U = 2.4 eV on Ni)", "program": "dft", "known_error": "On oxides and halides with a U in our tests, it told rightly whether a magnet has a net moment or is an antiferromagnet in 158 of 184, missed measured ordered moments by 0.3 μB on average, and gave an order to 10 of 11 that really have none."}, "notes": ["The moments are spins alone, and a site's is that within a sphere whose radius is about 0.4 of its atom's shortest bond.", "The values with spin–orbit coupling rest on a further run, with no atom moved and the spins started along c. All the others leave it out.", "Nearly all the compounds of Fr from which the hull is built are copies of like elements' compounds, so a missing competing phase is likelier than usual.", "In our tests on five chlorides and bromides, the gap in r²SCAN with a U was up to 1.5 eV too narrow."], "caution": "Some of these results are doubtful; see the notes after them.", "values": {"magnetic_order": "antiferromagnetic", "kind_of_order_is_decided_in_this_method": true, "net_moment_μB_per_formula_unit": 0.0, "site_moments_μB": {"Ni": [1.67, -1.67]}, "with_spin_orbit": {"sizes_of_spin_moments_μB": {"Ni": 1.67}}, "without_it_on_the_same_k_points": {"sizes_of_spin_moments_μB": {"Ni": 1.67}}, "list_of_orders": [{"order": "the ground state's order (spins opposed in all of the Ni–Ni pairs at 2.97 Å and 2/3 at 7.23 Å)", "energy_meV_per_magnetic_atom": -3.3}, {"order": "spins opposed in all of the Ni–Ni pairs at 2.97 Å and none at 7.23 Å", "energy_meV_per_magnetic_atom": -3.0}, {"order": "spins opposed in half of the Ni–Ni pairs at 2.97 Å and 2/3 at 7.23 Å", "energy_meV_per_magnetic_atom": -1.8}, {"order": "spins opposed in half of the Ni–Ni pairs at 2.97 Å and none at 7.23 Å", "energy_meV_per_magnetic_atom": -1.4}, {"order": "parallel spins", "energy_meV_per_magnetic_atom": 0}]}, "structure": {"cell": {"a": 7.231, "c": 5.932}, "sites": [["Fr", "2c", "1/3", "2/3", 0.25], ["Ni", "2a", 0, 0, 0], ["Cl", "6h", 0.8476, 0.6952, 0.25]], "relaxed_in": "r²SCAN+U+rVV10 (U = 2.4 eV on Ni)", "starting_structure": "a guess, made by putting other elements into another crystal's structure, with its cell estimated from like compounds, by learned potentials and a fit to DFT's volumes"}, "ground_state": {"method": "r²SCAN+U+rVV10", "program": "dft", "energy_above_hull_meV_per_atom": 0}, "notes_on_the_results": {"notes": ["By their coarse meshes of k-points, the list's energies can be several meV off.", "Spins are opposed in all of the Ni–Ni pairs at 2.97 Å. The spins form alternating (102) layers, 2.7 Å apart.", "This is the lowest state found from seven collinear starts. The list's distances and energies, per Ni, are from rougher runs with fewer k-points, on the structure relaxed from parallel spins. With the full k-points, and relaxed only where that promised a gain, this state lies 3.3 meV per Ni below parallel spins. Relaxing this order promised next to no gain, so its structure is the one to which the parallel start relaxed. The list leaves out further states, from −0.7 up."]}}